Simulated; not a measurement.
{"formula": "ScS", "space_group": "Fm-3m", "property": "phonon-limited electrical resistivity", "method": {"name": "Harmonic phonons and their coupling to the electrons by linear response in r²SCAN, without spin–orbit coupling, and then the Boltzmann equation, whose result our own script scales to the converged plasma energy", "program": "dft", "known_error": "In our tests it gave 0.35 to 1.6 times the measured resistivities of 37 compounds, and typically 0.85 times."}, "notes": ["The mesh of phonons stands for a supercell 15 Å wide. The electrons' smearing of 0.4 eV, with which the phonons were calculated, can hide a weak charge-density wave. For the sums over the Fermi surface, the phonons and their coupling were interpolated onto a much denser mesh.", "Spin fluctuations are left out, and if they are strong here they would add to the resistivity.", "In our tests on 20 superconductors, λ in r²SCAN was typically 1.5 times the value inferred from experiment.", "The remaining notes are on the crystal's structure and ground state.", "A real form can lie above another if it is made at high pressure or temperature. DFT can also misrank two forms, as r²SCAN puts rutile above anatase, and hcp Co above bcc."], "caution": "Some of these results are doubtful; see the notes after them.", "values": {"resistivity_300K_microohm_cm": 33, "resistivity_rise_300K_percent_per_K": 0.36, "resistivity_77K_microohm_cm": 5.6, "resistivity_of_8nm_wire_along_best_of_three_axes_300K_microohm_cm": 39, "current_weighted_mean_free_path_300K_nm": 2.7, "drude_lifetime_300K_fs": 3.3, "electronic_thermal_conductivity_by_wiedemann_franz_300K_W_per_m_K": 22, "plasma_energy_eV": 6.7, "root_mean_square_fermi_speed_1e6_m_per_s": 0.77, "states_of_both_spins_at_fermi_level_per_eV_per_atom": 0.51, "electron_phonon_coupling_lambda": 0.89, "transport_electron_phonon_coupling": 1.36, "phonon_energy_below_which_half_of_the_transport_coupling_lies_meV": 14, "phonon_energy_below_which_half_of_the_resistivity_at_77K_lies_meV": 14}, "measured": ["Measured: electron–phonon coupling constant 0.61 (rocksalt, ceramic, by McMillan's formula, specific heat with McMillan formula).", "Measured: resistivity 20 μΩ cm (300 K)."], "structure": {"cell": {"a": 5.209}, "sites": [["Sc", "4a", 0, 0, 0], ["S", "4b", 0.5, 0.5, 0.5]], "relaxed_in": "r²SCAN", "starting_structure": "a calculated one from the Materials Project"}, "ground_state": {"method": "r²SCAN", "program": "dft", "energy_above_hull_meV_per_atom": 16, "magnetic_order": "none"}, "notes_on_the_results": {"notes": ["In μΩ cm, the resistivity is 1207 times the transport coupling, λ_tr, over the square of the plasma energy in eV, times 0.96 for how fully 300 K excites the phonons, and times 0.94 for the rest: the current favours the states that scatter least, and the bands change within kT of the Fermi level. The rise with temperature and the value at 77 K are by Ziman's formula, which at 77 K lay 10 to 80% above the full Boltzmann equation in our tests.", "The mean free path is so short that a real crystal's resistivity would begin to saturate, below the value given. The wire is a square one along an edge of the cubic cell, whose walls scatter every electron diffusely. Wires in other directions may differ: in our two tests on cubic metals, they gave up to 7% more in NiAl, and about twice as much in ReO₃.", "The mean free path isn't scaled to the converged plasma energy, and its convergence with the mesh for the Fermi surface wasn't checked. With an eighth of the points on the mesh for the Fermi surface, the resistivity comes out 1% lower, and the wire's differs by 4%. The full mesh's density of states is within 3% of the converged one. The phonons' own mesh wasn't refined.", "The remaining notes are on the crystal's structure and ground state.", "The crystal lies 16 meV per atom above another structure of this formula, one built by analogy with a form of ScTe, in space group P6_3/mmc."]}, "run_times": {"this_property": ["r²SCAN single point (2 atoms, 6×6×6 k-mesh): 4 s on 4 vCPUs (AMD EPYC).", "r²SCAN relaxation, 2 runs (2 atoms, 2 steps): 5 s (14×14×14 k-mesh) and 5 s (18×18×18 k-mesh) on 4 vCPUs (AMD EPYC).", "r²SCAN DFPT electron–phonon coupling with its ground state, Boltzmann resistivity and Eliashberg equations (2 atoms, 12×12×12 k-mesh, 4×4×4 q-mesh, 32×32×32 fine k- and q-mesh): 8.4 min on 16 vCPUs (AMD EPYC).", "Together these used 2.3 vCPU-hours."]}}